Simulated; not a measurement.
{"formula": "C6H14F4N2O2Zr", "space_group": "P-1", "property": "spin–orbit splittings at the band edges", "method": {"name": "r²SCAN with spin–orbit coupling", "program": "dft", "known_error": "In our tests on 11 semiconductors with no atom heavier than tellurium, r²SCAN's split-off energies were typically 5% under the measured ones (in Carrier and Wei, arXiv:cond-mat/0403409), while its gaps are usually too narrow, and its spin splittings have had only one test against measurement (Sakano et al., arXiv:1205.3005)."}, "notes": ["The bands, and so the gap, were made self-consistent with spin–orbit coupling, with no atom moved.", "The crystal has an inversion, which with time reversal keeps every level twofold, so no band's spins are split.", "Coordinates of k are in the reciprocal axes of the conventional cell.", "The remaining notes are on the crystal's structure and ground state.", "In a crystal of molecules, the gap in r²SCAN+rVV10 was typically 35 to 45% narrower than by G₀W₀ in our tests."], "structure": {"cell": {"a": 8.153, "b": 8.672, "c": 9.556, "alpha": 96.1, "beta": 114.39, "gamma": 117.7}, "sites": [["N", "2i", 0.0547, 0.4051, 0.3616], ["N", "2i", 0.2521, 0.0108, 0.2342], ["H", "2i", 0.0214, 0.165, 0.408], ["H", "2i", 0.0486, 0.547, 0.2035], ["H", "2i", 0.0183, 0.7015, 0.473], ["H", "2i", 0.0155, 0.8497, 0.2858], ["H", "2i", 0.0349, 0.0896, 0.1387], ["H", "2i", 0.2226, 0.8436, 0.6877], ["H", "2i", 0.2629, 0.8617, 0.3902], ["H", "2i", 0.257, 0.0579, 0.4551], ["H", "2i", 0.2503, 0.1848, 0.0985], ["H", "2i", 0.297, 0.6192, 0.5948], ["H", "2i", 0.3019, 0.2736, 0.2988], ["H", "2i", 0.3524, 0.6484, 0.4322], ["H", "2i", 0.3687, 0.4814, 0.521], ["H", "2i", 0.3617, 1.0032, 0.0777], ["Zr", "2i", 0.4454, 0.6464, 0.0964], ["C", "2i", 0.0495, 0.7543, 0.5961], ["C", "2i", 0.0486, 0.5791, 0.779], ["C", "2i", 0.1929, 0.9403, 0.3488], ["C", "2i", 0.2073, 0.148, 0.1891], ["C", "2i", 0.282, 0.5487, 0.484], ["C", "2i", 0.3299, 0.9451, 0.1668], ["O", "2i", 0.2452, 0.6987, 0.8871], ["O", "2i", 0.3687, 0.8258, 0.2037], ["F", "2i", 0.1619, 0.4212, 0.0325], ["F", "2i", 0.3073, 0.13, 0.8897], ["F", "2i", 0.3937, 0.4959, 0.8691], ["F", "2i", 0.413, 0.3067, 0.6643]], "relaxed_in": "r²SCAN+rVV10", "starting_structure": "a measured one from the Crystallography Open Database"}, "values": {"r²SCAN_gap_without_the_coupling_eV": 5.04, "r²SCAN_gap_with_the_coupling_eV": 5.04, "valence_top_at": "near k = (0.17, −0.08, 0.42)", "conduction_bottom_at": "near k = (0.25, −0.67, 0.25)", "valence_spin_splitting_meV": 0, "valence_spin_splitting_coefficient_α_eV_Å": 0, "conduction_spin_splitting_meV": 0, "conduction_spin_splitting_coefficient_α_eV_Å": 0}, "ground_state": {"method": "r²SCAN+rVV10", "program": "dft", "energy_above_hull_meV_per_atom": 140, "magnetic_order": "none"}, "notes_on_the_results": {"notes": ["Without the coupling, neither edge is a threefold level that lies clear of the other bands, so no split-off energy is given.", "The remaining notes are on the crystal's structure and ground state.", "Its volume ends 7% smaller than in the measured structure from which it began. The calculation leaves out thermal and zero-point expansion."]}, "run_times": {"this_property": ["r²SCAN single point, 2 runs (58 atoms): 6 s (3×3×3 k-mesh) and 34 s (80 k-points) on 16 vCPUs.", "r²SCAN single point with band energies, 2 runs (58 atoms, 3×3×3 k-mesh): 13 s (bands at 68 k-points) and 26 s (bands at 108 k-points) on 16 vCPUs (AMD EPYC).", "r²SCAN+SOC single point with band energies (58 atoms, 3×3×3 k-mesh, with a search for the band edges over many further k-points): 45 s on 16 vCPUs (Intel Xeon).", "Together these used 33 vCPU-minutes."]}}